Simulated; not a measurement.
{"formula": "BiAm3Ru4O14", "space_group": "R-3m", "property": "orbital make-up of the electronic states", "method": {"name": "r²SCAN, with Löwdin's projections of the states", "program": "our DFT code", "known_error": "In our tests on 61 crystals, our DFT code and VASP agreed within 0.05 eV on a centre and 1 point on a share nine times in ten, but another choice of orbitals often changes a share by 10 to 60% of itself, and typically moves a centre by 0.1 eV, or by 0.3 for an early metal's d and 0.7 for a metal's p."}, "notes": ["Our DFT code projects the states on free atoms' orbitals, made orthogonal by Löwdin's method, and our own script averages over energy, so counts and shares are approximate.", "A shell's centre is the mean energy of the middle 80% of its filled states, over all its element's atoms, and its marks are the means around their 10% and 90% points. Its count includes its share of the bonds, so a formally empty shell has one too.", "What a shell has below the lowest energy that is counted, as in the 2s bands of N, O and F, is left out, so its count can be short.", "Energies are from the Fermi level, and states are counted down to −12 eV, or −17 for Bi 6s. A shell may have gaps between its marks, so its centre is a mean and needn't be a level. Weight in a distant band can pull a mark far out, and the centre too.", "In reality the 5f states of Am are much changed by spin–orbit coupling and by correlation, which are left out, so their figures are only a rough guide.", "Densities of states are of both spins, and are converged to about 5%, except beside narrow peaks and in dips. Those at the Fermi level are averaged over about 0.1 eV, so beside a steep edge they take in its tail.", "The rest of the states lies in shells that aren't named, such as most elements' outer s, or in no orbital, as between the atoms. Most metals' empty p shells aren't projected on, so their neighbours' counts and shares take in part of that weight.", "The d shell of Am is wide enough to take in part of the neighbours' states, so its weight in the filled states and at the Fermi level can be too high.", "These states are calculated without spin–orbit coupling, which would split Bi 6p.", "The remaining notes are on the crystal's structure and ground state.", "Nearly all the compounds of Am from which the hull is built are copies of like elements' compounds, so a missing competing phase is likelier than usual.", "A partly filled 5f shell has several states in r²SCAN, and a calculation can end in one that is up to 0.1 eV per atom above the lowest, with another gap and another ranking of the magnetic orders. In our tests against measurement, r²SCAN bound trivalent americium too weakly, by about 0.8 eV for each Am atom, and tetravalent by 0.4. So it can make americium divalent where it really isn't.", "The ground state's moments on americium are the spins alone, without the orbital moments that spin–orbit coupling brings. In trivalent americium, the usual kind, the orbital moment cancels the spin, so americium may really have no moment.", "r²SCAN puts the filled 5f levels of americium too high and the empty ones too low, which can close a gap, and then makes its magnetic order unreliable.", "Without a U, r²SCAN can turn an insulating oxide or halide with moments into a metal.", "The magnetic orders were compared without spin–orbit coupling, which is strong on Ru, and can change which is lowest.", "r²SCAN can give a metal moments that are too large, or that the real one lacks, and can choose the wrong order."], "structure": {"cell": {"a": 7.344, "c": 17.617}, "sites": [["Bi", "3a", 0, 0, 0], ["Am", "9d", 0.5, 0, 0.5], ["Ru", "3b", 0, 0, 0.5], ["Ru", "9e", 0.5, 0, 0], ["O", "6c", 0, 0, 0.1284], ["O", "18h", 0.1383, 0.8617, 0.4444], ["O", "18h", 0.1378, 0.8622, 0.6933]], "relaxed_in": "r²SCAN", "starting_structure": "a guess, made by putting other elements into another crystal's structure, with its cell estimated from like compounds, by learned potentials and a fit to DFT's volumes"}, "values": {"filled_shells": {"Bi 6s": {"electrons_per_atom": 1.8, "centre_eV": -9.4, "lower_mark_eV": -11.3, "upper_mark_eV": -2.7}, "Bi 6p": {"electrons_per_atom": 1.3, "centre_eV": -5.38, "lower_mark_eV": -7.1, "upper_mark_eV": -1.0}, "Am 6d": {"electrons_per_atom": 1.1, "centre_eV": -5.39, "lower_mark_eV": -7.4, "upper_mark_eV": -2.4}, "Am 5f": {"electrons_per_atom": 6.2, "centre_eV": -1.17, "lower_mark_eV": -3.0, "upper_mark_eV": -0.5}, "Ru 4d": {"electrons_per_atom": 5.9, "centre_eV": -3.6, "lower_mark_eV": -7.2, "upper_mark_eV": -0.6}, "O 2p": {"electrons_per_atom": 4.8, "centre_eV": -4.71, "lower_mark_eV": -7.0, "upper_mark_eV": -2.4}}, "states_at_the_fermi_level_per_eV_per_atom": 0.29, "mean_states_per_eV_per_atom_in_ranges_from_the_fermi_level": {"−1.5 to 0 eV": 0.83, "−0.3 to 0 eV": 0.36, "0 to 0.3 eV": 0.28, "0 to 1.5 eV": 0.33}, "shares_at_the_fermi_level_percent": {"Ru 4d": 51, "O 2p": 24, "Am 5f": 21, "Am 6d": 1, "Bi 6s": 1, "the rest": 3}, "states_at_the_fermi_level_per_eV_per_atom_of_its_element": {"Bi 6s": 0.039, "Bi 6p": 0.025, "Am 6d": 0.018, "Am 5f": 0.44, "Ru 4d": 0.82, "O 2p": 0.11}}, "ground_state": {"method": "r²SCAN", "program": "our DFT code", "energy_above_hull_meV_per_atom": 8, "magnetic_order": "ferrimagnetic"}, "notes_on_the_results": {"notes": ["Within 1.5 eV of the Fermi level the density of states, per eV and atom and averaged over about 0.1 eV, is highest (1.82) at −1.30 eV. It stays above half of that from −1.48 to −1.12 eV. Within 1.5 eV of the Fermi level it is lowest (0.010) at the upper end of that range.", "The remaining notes are on the crystal's structure and ground state.", "Spin–orbit coupling takes the ground state's density of states at the Fermi level from 0.29 to 0.36 per eV per atom."]}, "run_times": {"this_property": ["Our DFT code, r²SCAN single point with density of states (22 atoms, 6×6×6 k-mesh, 11×11×11 k-mesh for the density of states, spin-polarised): 2.8 min on 16 vCPUs (Intel Xeon)."]}}